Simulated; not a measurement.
{"formula": "La2Zn3Ge4", "space_group": "Cmce", "property": "Bader charges", "method": {"name": "r²SCAN, with Bader's analysis of the density", "program": "our DFT code", "known_error": "In our tests on over 100 crystals, our DFT code's and VASP's mean charges of an element differed by 0.01 e in the median, and by about 0.3 e at most, in perchlorates, where our DFT code's match a calculation with all the electrons."}, "notes": ["Sites are numbered by element in the order of the structure's list, and are given only where an element's atoms differ by 0.05 e or more.", "A Bader charge is not an oxidation state: in a salt it's usually smaller, and in an alloy it also counts how the atoms share the space.", "Our own script averages the atoms' charges, and gives any maximum of the density on a bond between two like atoms of a non-metal or metalloid to those atoms.", "Electrons between the atoms, as in an electride, count as an atom's unless the density has a maximum there."], "structure": {"cell": {"a": 5.909, "b": 15.587, "c": 7.966}, "sites": [["La", "8f", 0, 0.1167, 0.4182], ["Zn", "4a", 0, 0, 0], ["Zn", "8e", 0.25, 0.2883, 0.25], ["Ge", "8e", 0.25, 0.4502, 0.25], ["Ge", "8f", 0, 0.1912, 0.0534]], "relaxed_in": "r²SCAN", "starting_structure": "a calculated one from the Alexandria database"}, "values": {"mean_charges_e": {"La": 1.43, "Zn": 0.11, "Ge": -0.79}, "charges_of_unlike_sites_e": {"Zn1": 0.19, "Zn2": 0.06, "Ge1": -0.76, "Ge2": -0.83}, "mean_basin_volumes_Å3": {"La": 22.0, "Zn": 15.5, "Ge": 23.2}}, "ground_state": {"method": "r²SCAN", "program": "our DFT code", "energy_above_hull_meV_per_atom": 90, "magnetic_order": "none"}, "run_times": {"this_property": ["Our DFT code, r²SCAN single point with Bader charges (18 atoms, 300 k-points): 18 s on 16 vCPUs (AMD EPYC)."]}}